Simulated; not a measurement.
{"material": "amorphous Al₅₀Mg₄₀Si₁₀ oxide", "nominal_atomic_percent": {"Al": 21.28, "Mg": 17.02, "O": 57.45, "Si": 4.26}, "how_its_cells_were_made": "The learned potential PET-MAD-S 1.6 cooled 6 melts of about 99 atoms (starting temperature 2900 to 3800 K) at 64 to 83 K/ps, with its pressure corrected to DFT's, to 45% of their starting temperature, and then to 300 K in a few ps. VASP, in r²SCAN+rVV10 without spin, then relaxed each glass's atoms and volume at 0 K. Springs kept the hot anions from pairing. So fast a quench leaves more disorder than a real glass has, and the composition may really crystallise or unmix.", "cell": "Number 4 of 6. One cell's values scatter about the glass's.", "atoms_in_the_cell": {"Al": 20, "Mg": 16, "O": 56, "Si": 5}, "structure": {"method": "A learned potential's quench, last relaxed in r²SCAN+rVV10 by our DFT code.", "cubic_cell_side_angstrom": 10.178, "positions_angstrom": {"Al": [[3.23, 8.72, 8.63], [1.78, 1.8, 3.64], [0.17, 9.06, 8.87], [2.55, 2.88, 6.09], [1.76, 7.5, 6.54], [5.7, 7.45, 3.35], [5.89, 1.21, 9.95], [6.99, 5.5, 7.45], [4.89, 7.85, 6.51], [9.98, 0.59, 1.58], [6.61, 8.45, 8.72], [7.82, 3.04, 1.32], [5.31, 10.13, 2.58], [7.42, 2.7, 6.62], [9.22, 5.31, 1.97], [8.21, 8.74, 6.32], [7.96, 8.45, 1.59], [5.1, 2.4, 4.49], [3.86, 5.34, 7.69], [9.69, 1.25, 6.22]], "Mg": [[1.15, 5.12, 4.65], [4.5, 6.79, 0.28], [8.83, 3.26, 8.94], [4.83, 1.06, 7.44], [7.98, 0.8, 3.82], [2.95, 10.0, 1.24], [2.25, 0.03, 6.08], [1.57, 4.2, 10.17], [9.4, 3.27, 3.76], [4.41, 5.49, 5.06], [2.85, 7.84, 3.69], [3.14, 4.49, 2.75], [6.18, 4.9, 2.6], [8.23, 0.4, 9.06], [0.01, 8.7, 3.98], [8.88, 6.27, 9.67]], "O": [[8.52, 2.4, 5.21], [6.23, 0.22, 8.54], [4.85, 8.06, 9.02], [1.56, 8.37, 8.02], [7.42, 9.0, 0.06], [3.9, 9.43, 6.98], [5.43, 5.96, 6.79], [0.11, 7.69, 10.06], [3.34, 3.86, 0.92], [0.88, 5.66, 1.26], [1.1, 2.52, 9.33], [8.63, 1.76, 7.6], [1.21, 8.01, 2.44], [8.86, 8.94, 7.93], [9.76, 4.93, 8.4], [4.8, 2.44, 9.25], [2.61, 0.14, 9.42], [8.36, 6.75, 1.49], [2.7, 7.7, 0.31], [2.86, 1.7, 7.36], [7.16, 3.84, 7.94], [7.94, 4.13, 2.73], [4.89, 3.99, 3.78], [7.31, 6.72, 8.67], [4.69, 7.58, 4.76], [6.56, 8.84, 2.71], [7.53, 1.84, 0.06], [8.99, 1.89, 2.32], [4.66, 5.13, 9.3], [9.08, 9.51, 2.51], [2.74, 5.89, 4.0], [3.32, 1.95, 4.65], [3.61, 4.21, 6.33], [0.78, 6.11, 6.35], [4.9, 0.53, 1.01], [5.82, 2.15, 6.08], [8.05, 5.26, 6.02], [0.96, 3.64, 6.37], [6.55, 8.46, 6.78], [1.47, 0.85, 2.2], [1.31, 3.48, 3.45], [6.04, 1.24, 3.52], [3.81, 9.35, 2.91], [8.86, 10.06, 5.37], [5.0, 6.44, 2.1], [6.03, 3.74, 1.01], [9.59, 5.51, 3.81], [0.72, 0.5, 7.55], [3.34, 6.95, 7.02], [2.16, 5.02, 8.41], [8.97, 4.2, 0.52], [9.98, 0.16, 10.07], [0.95, 1.27, 5.1], [6.93, 6.3, 3.9], [8.86, 7.61, 5.1], [1.64, 8.56, 5.16]], "Si": [[1.24, 7.28, 1.0], [8.32, 6.13, 4.72], [1.76, 1.3, 8.57], [4.72, 3.75, 0.02], [0.84, 4.9, 7.44]]}}, "density": {"method": "The volume that VASP's r²SCAN+rVV10 gave after the learned potential's quench.", "known_error": "It was 4% from the measured density (root mean square) in 45 oxide glasses and dense films.", "g_per_cm3": 3.09}, "thermal_conductivity": {"method": "Calculated by the harmonic theory of Allen and Feldman, in r²SCAN+rVV10 without spin, by our plane-wave PAW DFT code. That relaxed the cell's atoms again at its volume, to 0.003 eV/Å, and found its force constants by perturbation theory, at 500 eV and Γ. They were interpolated to 4×4×4 wavevectors, with the long-ranged forces of the Born charges. A mode's diffusivity sums its couplings to the others by the heat flux, and we gave that sum's delta function a Gaussian's standard deviation of 1.5 meV, which is four spacings of the lower half of the modes. The modes have Bose–Einstein statistics, and the structure is frozen at every temperature. Anharmonicity, the long free paths of sound waves, any electrons' heat and a film's interfaces are left out.", "known_error": "It usually reads low, and it failed its check on films. For about 55 bulk oxide glasses at room temperature, it gave a median 0.8 of the measured value, and 0.65 to 1.1 for eight in ten. About a quarter of those were measured as diffusivities, which we multiplied by our own heat capacities. For 19 oxide and nitride films the median was 0.8 too, but that range was 0.5 to 1.6, and it predicted the changes between one laboratory's films no better than assuming none. In–Zn and In–Ga–Zn oxides read 0.45 to 0.75, and no oxide of Hf or Zr could be checked. Other temperatures are nearly unchecked, and the cold values can be much lower still, as Si₃N₄'s was at 100 K.", "at_300_k_w_per_m_k": 1.52, "along_x_y_and_z_at_300_k_w_per_m_k": [1.48, 1.55, 1.53], "by_temperature_w_per_m_k": {"100 K": 0.61, "150 K": 0.955, "200 K": 1.21, "250 K": 1.39, "300 K": 1.52, "400 K": 1.68, "500 K": 1.77, "600 K": 1.83}}, "dielectric_response": {"method": "Perturbation theory in r²SCAN+rVV10 by our DFT code, on a shifted 2×2×2 mesh, with the ions' part from the harmonic modes at Γ. One soft mode can dominate that part in a cell.", "known_error": "These weren't themselves checked against measurements. In 356 oxide cells both constants were a median 2% above those of a method in VASP, whose static constant erred by about 25% against measured oxides. That one was 1.6 to 1.8 times too high for five of nine films with much La or Zr, and only 0.4 to 0.6 of the four highest measured constants, those of Nb₂O₅, SrTa₂O₆, LaLuO₃ and a bismuth borate.", "electronic_dielectric_constant": 2.79, "static_dielectric_constant": 9.67, "mean_born_charges_e": {"Al": 2.71, "Mg": 2.02, "O": -1.82, "Si": 3.09}}, "run_times": ["r²SCAN+rVV10 relaxation, perturbation theory with a field and Allen–Feldman sums in our DFT code (97 atoms): 355 s on 16 vCPUs (AMD EPYC)."]}